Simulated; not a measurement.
{"material": "amorphous SiO₂/largely crystalline HfO₂ with an oxide layer of 75% Sc and 25% Ba", "family": "dipole layers between amorphous silica and largely crystalline hafnia", "design": {"dopant": "Ba", "codopant": "Sc", "share": 75}, "added_cations_1e14_per_cm2": {"Ba": 1.81, "Sc": 5.44}, "method": "Learned potentials made this structure. NEP89 quenched the two films, and PET-MAD relaxed them, and then, with every mass set to 25 u, melted the middle of the stack at 5000 K, held it at 3200 K for 4.5 ps, cooled it to 1400 K in 9 ps and then to 100 K, and relaxed it. r²SCAN at 500 eV (PAW, Γ point, dipole correction) then relaxed it for up to 12 steps, towards 0.12 eV/Å. Atoms tagged 0 stayed where the potentials put them, and those tagged 2 moved as one body. The undoped stacks' and crystalline oxides' values were calculated beforehand in the DFT code, with the same PAW files. A threshold shift is the vacuum step of a blank, which is the same stack with a layer of HfO₂, less this stack's.", "check_against_measurements": "This method missed its check: for six elements, differences between mean shifts were 0.32 V off, where 0.25 was allowed and predicting no change gives 0.44. That supports a large change's direction, and not its size. The other quantities are unchecked. No measured shift was compared for Ba. Measured with Sc alone, in other stacks: −0.05 V for a whole film of its oxide, with fixed charge taken out (Adachi et al., ECS Transactions 11(4), 157, 2007).", "limits": "There is no silicon channel, gate metal or fixed charge, and the layer was put at the interface by hand. The potentials have no explicit long-range electrostatics. PET-MAD's energies favour large dipoles more than r²SCAN's do, so it probably exaggerates differences between layers. The slab's free faces can set its gap. The melt's height is fixed by an assumed volume for each oxide, which the added thickness mostly repeats.", "note": "This is one small glass. Its step scatters from glass to glass by 0.6 to 1.2 V, depending on the layer, so only the mean of many is a prediction. A state's shares are as the DFT code divides it among the atoms, and another division would give other shares.", "zero_of_the_shifts": "The blank only adds HfO₂ to HfO₂, which should shift nothing, yet its vacuum step lies 0.26 ± 0.05 V from that of the stack with no layer, for an unknown cause. So the zero of these shifts is unsure by about that much, and those from the blank were mostly more negative than the measured ones.", "threshold_shift_of_all_cells_V": {"mean": -0.555, "standard_error": 0.081, "cells": 128, "mean_from_the_stack_with_no_layer": -0.291}, "r2SCAN": {"vacuum_step_hafnia_less_silica_eV": -1.417, "slab_gap_eV": 4.02, "highest_filled_state_shares": {"O": 0.95, "Si": 0.01, "Hf": 0.02, "Ba": 0.0, "Sc": 0.02}, "lowest_empty_state_shares": {"O": 0.41, "Si": 0.0, "Hf": 0.58, "Ba": 0.0, "Sc": 0.01}, "threshold_shift_V": -0.279, "largest_force_left_eV_per_angstrom": 0.092, "dopants": {"Ba": {"effective_coordination_number": 5.92, "oxygen_bond_angstrom": 2.801, "share_of_its_oxygens_on_Si": 0.38, "share_of_its_oxygens_on_Hf": 0.54}, "Sc": {"effective_coordination_number": 4.79, "oxygen_bond_angstrom": 2.07, "share_of_its_oxygens_on_Si": 0.45, "share_of_its_oxygens_on_Hf": 0.35}}, "Si_O_Si_bridges": 44, "oxygens_on_one_Si": 8, "O_O_bonds": 0}, "structure_from_the_learned_potentials": {"cell_angstrom": [10.5, 10.5, 29.0], "elements": "O O O O O Si Si O O O O O O O Si O O Si O O O Si Si Si Si O O Si O O O Si O Si O O O O O O O Si O O O Si O Si O O Si Si O O Si O Si O O Si Si O O O Si O Si O O Si O Si O O O O Hf Hf O Hf Hf O O O O O O O O Hf O O Hf Hf O Hf O Hf Hf O O O Hf O Hf Hf O Hf O Hf O O O O Hf O Hf Hf O Hf O Hf O Hf O O O O O O O O O O O O O O O Hf Hf Hf O O O O O Ba O O O Sc Sc Sc O O O O Ba Sc Sc O Sc", "tags": "0001000011000001111000010111010011111001001001101011111011010011100111102112122122111112222121222111112112221121221212221112111222121122212121121111111111111111111", "positions_angstrom": [[8.595, 2.858, 5.239], [7.49, 2.323, 7.55], [4.572, 2.184, 7.834], [4.79, 6.303, 11.826], [8.938, 7.068, 8.491], [7.246, 3.088, 6.141], [4.482, 1.883, 6.245], [7.182, 4.684, 6.423], [7.285, 1.541, 12.701], [4.464, 0.16, 9.553], [0.291, 10.341, 7.904], [3.583, 8.041, 5.788], [9.866, 8.601, 6.198], [5.073, 6.066, 6.352], [10.054, 2.414, 5.842], [10.388, 4.889, 11.628], [2.292, 5.48, 12.008], [4.592, 1.747, 9.387], [3.339, 2.271, 10.321], [5.875, 2.416, 5.561], [7.478, 7.368, 6.389], [3.532, 6.531, 6.392], [8.811, 2.454, 8.472], [4.354, 7.875, 11.886], [6.568, 6.095, 6.926], [8.927, 3.53, 9.706], [3.49, 3.166, 15.227], [3.674, 2.339, 11.922], [2.935, 6.519, 7.912], [3.534, 4.929, 9.85], [10.207, 0.818, 5.504], [3.209, 9.513, 6.375], [4.362, 3.798, 12.142], [0.727, 9.14, 11.172], [0.568, 9.746, 12.649], [0.899, 2.927, 14.882], [8.967, 1.12, 9.357], [2.65, 5.409, 5.578], [6.499, 6.269, 8.547], [5.981, 2.146, 10.183], [4.184, 0.282, 6.0], [2.167, 3.931, 6.119], [1.051, 5.827, 9.599], [8.343, 9.506, 8.017], [10.048, 2.59, 7.452], [7.705, 6.737, 9.556], [4.784, 1.182, 12.254], [9.527, 10.202, 8.914], [8.037, 5.628, 10.664], [0.786, 3.398, 5.416], [3.79, 5.126, 11.442], [2.35, 2.246, 14.582], [9.933, 9.395, 10.238], [4.138, 8.227, 10.295], [0.985, 5.988, 11.202], [2.064, 4.099, 7.753], [3.41, 9.451, 9.549], [3.063, 8.192, 12.735], [1.741, 9.798, 5.78], [8.89, 4.356, 11.114], [8.673, 8.107, 7.222], [3.147, 9.31, 7.978], [2.006, 9.682, 10.34], [5.666, 8.613, 12.526], [7.103, 8.94, 11.778], [3.262, 2.797, 5.714], [2.335, 5.307, 8.824], [7.325, 7.953, 10.517], [6.815, 10.303, 10.957], [6.303, 1.214, 11.514], [8.173, 9.029, 12.977], [0.245, 10.005, 6.314], [3.852, 2.722, 23.694], [4.971, 5.979, 15.526], [5.031, 5.815, 20.112], [1.411, 2.722, 23.754], [5.903, 9.522, 18.106], [2.56, 4.471, 23.329], [9.06, 7.971, 21.74], [0.823, 1.041, 19.263], [10.472, 6.22, 22.23], [9.101, 9.726, 23.69], [4.856, 9.652, 20.11], [9.296, 1.37, 18.216], [9.069, 3.974, 15.316], [10.217, 9.771, 20.045], [2.505, 2.442, 19.451], [9.1, 2.725, 23.693], [6.659, 2.723, 23.747], [2.559, 0.971, 23.328], [6.34, 0.974, 21.929], [10.354, 6.278, 20.106], [7.806, 4.473, 23.321], [3.354, 4.37, 19.721], [1.411, 9.719, 23.753], [10.474, 2.723, 22.224], [9.063, 0.979, 21.736], [5.059, 4.074, 16.093], [4.114, 1.071, 19.446], [2.409, 10.25, 19.672], [2.443, 6.208, 19.529], [1.075, 1.074, 17.316], [2.56, 7.97, 23.33], [6.255, 1.0, 18.818], [3.675, 7.104, 16.534], [5.222, 6.223, 22.22], [6.336, 4.474, 21.93], [7.807, 7.972, 23.322], [7.738, 3.182, 19.644], [8.047, 1.095, 19.638], [3.812, 0.974, 21.742], [2.962, 8.477, 15.363], [6.66, 6.224, 23.746], [3.853, 9.726, 23.7], [0.938, 6.38, 18.085], [3.811, 7.977, 21.743], [3.228, 8.328, 19.612], [7.809, 0.974, 23.32], [1.088, 0.972, 21.938], [10.475, 9.721, 22.223], [2.031, 8.245, 17.925], [9.361, 4.461, 19.611], [4.368, 4.25, 18.024], [5.222, 2.723, 22.221], [9.775, 7.55, 17.826], [2.534, 0.706, 15.017], [10.399, 2.696, 20.169], [1.086, 4.474, 21.943], [1.413, 6.22, 23.761], [3.856, 6.223, 23.697], [4.204, 0.138, 17.62], [6.661, 9.724, 23.748], [10.438, 4.566, 17.951], [0.293, 9.199, 15.223], [9.057, 4.479, 21.738], [3.809, 4.477, 21.74], [9.101, 6.222, 23.701], [7.639, 9.388, 19.276], [1.088, 7.967, 21.941], [9.031, 7.991, 19.592], [5.222, 9.724, 22.224], [6.309, 4.592, 19.123], [5.001, 2.934, 20.127], [6.338, 7.974, 21.931], [2.424, 2.228, 12.911], [6.178, 2.707, 15.207], [0.334, 6.352, 14.167], [5.111, 0.054, 14.757], [9.067, 1.257, 15.017], [7.871, 5.965, 19.4], [4.632, 7.853, 18.216], [10.036, 2.388, 16.385], [1.815, 9.912, 16.395], [7.829, 2.706, 14.205], [2.202, 5.855, 16.661], [8.537, 3.851, 12.601], [6.742, 4.686, 17.214], [6.507, 8.97, 16.37], [7.931, 6.682, 16.0], [9.55, 10.114, 13.966], [1.425, 8.021, 13.915], [0.681, 7.527, 11.524], [10.371, 4.511, 13.923]]}, "structure_after_r2SCAN": {"cell_angstrom": [10.5, 10.5, 29.0], "elements": "O O O O O Si Si O O O O O O O Si O O Si O O O Si Si Si Si O O Si O O O Si O Si O O O O O O O Si O O O Si O Si O O Si Si O O Si O Si O O Si Si O O O Si O Si O O Si O Si O O O O Hf Hf O Hf Hf O O O O O O O O Hf O O Hf Hf O Hf O Hf Hf O O O Hf O Hf Hf O Hf O Hf O O O O Hf O Hf Hf O Hf O Hf O Hf O O O O O O O O O O O O O O O Hf Hf Hf O O O O O Ba O O O Sc Sc Sc O O O O Ba Sc Sc O Sc", "tags": "0001000011000001111000010111010011111001001001101011111011010011100111102112122122111112222121222111112112221121221212221112111222121122212121121111111111111111111", "positions_angstrom": [[8.595, 2.858, 5.239], [7.49, 2.323, 7.55], [4.572, 2.184, 7.834], [4.71, 6.296, 11.888], [8.938, 7.068, 8.491], [7.246, 3.088, 6.141], [4.482, 1.883, 6.245], [7.182, 4.684, 6.423], [7.083, 1.488, 12.7], [4.402, 0.183, 9.566], [0.291, 10.341, 7.904], [3.583, 8.041, 5.788], [9.866, 8.601, 6.198], [5.073, 6.066, 6.352], [10.054, 2.414, 5.842], [10.311, 4.894, 11.593], [2.213, 5.488, 12.019], [4.51, 1.768, 9.376], [3.218, 2.301, 10.242], [5.875, 2.416, 5.561], [7.478, 7.368, 6.389], [3.532, 6.531, 6.392], [8.811, 2.454, 8.472], [4.28, 7.876, 11.891], [6.568, 6.095, 6.926], [8.895, 3.567, 9.654], [3.216, 3.033, 15.09], [3.49, 2.33, 11.853], [2.935, 6.519, 7.912], [3.513, 4.95, 9.875], [10.207, 0.818, 5.504], [3.209, 9.513, 6.375], [4.215, 3.76, 12.158], [0.692, 9.152, 11.143], [0.488, 9.777, 12.6], [0.622, 2.928, 14.756], [8.98, 1.126, 9.367], [2.65, 5.409, 5.578], [6.499, 6.269, 8.547], [5.874, 2.187, 10.195], [4.184, 0.282, 6.0], [2.167, 3.931, 6.119], [1.035, 5.812, 9.59], [8.343, 9.506, 8.017], [10.048, 2.59, 7.452], [7.693, 6.757, 9.546], [4.588, 1.153, 12.172], [9.527, 10.202, 8.914], [7.995, 5.654, 10.666], [0.786, 3.398, 5.416], [3.712, 5.123, 11.476], [2.032, 2.187, 14.432], [9.893, 9.367, 10.218], [4.098, 8.217, 10.292], [0.922, 5.988, 11.19], [2.064, 4.099, 7.753], [3.38, 9.451, 9.549], [3.001, 8.259, 12.726], [1.741, 9.798, 5.78], [8.826, 4.355, 11.068], [8.673, 8.107, 7.222], [3.147, 9.31, 7.978], [1.968, 9.691, 10.317], [5.614, 8.604, 12.502], [7.031, 8.968, 11.729], [3.262, 2.797, 5.714], [2.335, 5.307, 8.824], [7.294, 7.985, 10.478], [6.689, 10.312, 10.902], [6.135, 1.197, 11.487], [8.115, 9.058, 12.908], [0.245, 10.005, 6.314], [3.262, 2.605, 23.478], [4.564, 5.888, 15.324], [4.466, 5.714, 19.923], [0.82, 2.604, 23.538], [5.374, 9.387, 17.935], [1.97, 4.354, 23.113], [8.47, 7.853, 21.524], [0.272, 0.918, 19.111], [9.881, 6.103, 22.014], [8.511, 9.609, 23.474], [4.3, 9.543, 19.906], [8.796, 1.263, 18.034], [8.79, 4.056, 15.206], [9.663, 9.64, 19.844], [1.975, 2.335, 19.263], [8.51, 2.608, 23.477], [6.069, 2.606, 23.531], [1.969, 0.853, 23.112], [5.75, 0.856, 21.713], [9.822, 6.16, 19.883], [7.216, 4.355, 23.105], [2.828, 4.243, 19.487], [0.82, 9.602, 23.537], [9.883, 2.605, 22.008], [8.472, 0.862, 21.52], [4.741, 3.998, 15.928], [3.564, 0.956, 19.244], [1.865, 10.127, 19.459], [1.901, 6.063, 19.308], [0.644, 1.033, 17.192], [1.969, 7.852, 23.114], [5.696, 0.884, 18.568], [3.244, 6.924, 16.381], [4.631, 6.106, 22.004], [5.746, 4.356, 21.714], [7.216, 7.855, 23.106], [7.2, 3.073, 19.429], [7.499, 0.992, 19.405], [3.222, 0.856, 21.526], [2.672, 8.417, 15.315], [6.07, 6.106, 23.53], [3.263, 9.608, 23.484], [0.423, 6.275, 17.851], [3.221, 7.86, 21.527], [2.685, 8.19, 19.42], [7.219, 0.856, 23.104], [0.498, 0.855, 21.722], [9.885, 9.603, 22.007], [1.494, 8.108, 17.767], [8.833, 4.349, 19.406], [3.917, 4.191, 17.811], [4.632, 2.605, 22.005], [9.203, 7.375, 17.604], [2.147, 0.644, 14.86], [9.842, 2.596, 19.969], [0.496, 4.356, 21.727], [0.822, 6.103, 23.545], [3.265, 6.106, 23.481], [3.61, -0.025, 17.412], [6.07, 9.606, 23.532], [9.987, 4.378, 17.781], [0.057, 9.181, 15.139], [8.467, 4.361, 21.522], [3.218, 4.36, 21.524], [8.511, 6.105, 23.486], [7.09, 9.271, 19.083], [0.498, 7.85, 21.725], [8.467, 7.844, 19.373], [4.631, 9.606, 22.008], [5.8, 4.529, 18.967], [4.456, 2.817, 19.913], [5.747, 7.857, 21.715], [2.183, 2.209, 12.766], [5.935, 2.68, 15.106], [0.117, 6.402, 14.007], [4.735, -0.022, 14.604], [8.854, 1.305, 14.952], [7.339, 5.89, 19.307], [4.124, 7.715, 18.06], [9.751, 2.458, 16.326], [1.578, 9.906, 16.367], [7.614, 2.706, 14.141], [1.697, 5.748, 16.442], [8.437, 3.783, 12.51], [6.341, 4.688, 17.09], [6.017, 8.85, 16.215], [7.465, 6.666, 15.663], [9.439, 10.191, 13.907], [1.215, 8.055, 13.826], [0.657, 7.539, 11.488], [10.15, 4.554, 13.852]]}, "run_times": ["melt and quench of 2 cells with the learned potential PET-MAD, 64 runs (163 atoms): 2,089 to 5,390 s each on 4 vCPUs (AMD EPYC, Intel Xeon).", "r²SCAN relaxation, 128 runs (163 atoms): 116 to 1,160 s each on 16 vCPUs (AMD EPYC, Intel Xeon).", "HSE06 single point, 4 runs (163 atoms): 442 to 1,558 s each on 16 vCPUs (AMD EPYC, Intel Xeon)."]}